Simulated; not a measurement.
{"formula": "Y2Rh4IrB4", "space_group": "Fmmm", "property": "Mössbauer parameters", "of": {"nucleus": "193Ir"}, "method": {"name": "r²SCAN", "program": "dft", "known_error": "These runs use's own PAW data, which differ from the ground state's."}, "notes": ["Spin–orbit coupling is left out, which can move the gradients at and beside Ir. In our tests it moved some heavy elements' by next to nothing, and Bi's in Bi₂Se₃ by over half."], "structure": {"cell": {"a": 5.423, "b": 9.708, "c": 11.313}, "sites": [["Y", "8i", 0, 0, 0.3583], ["Rh", "8e", 0.25, 0.25, 0], ["Rh", "8f", 0.25, 0.25, 0.25], ["Ir", "4a", 0, 0, 0], ["B", "16m", 0, 0.1556, 0.1333]], "relaxed_in": "r²SCAN", "starting_structure": "a calculated one from the Open Quantum Materials Database"}, "values": {"sites": {"Ir": {"isomer_shift_mm_per_s": 0.69, "quadrupole_splitting_mm_per_s": 3.1, "Vzz_1e21_V_per_m2": 19.1, "asymmetry": 0.59, "Vzz_axis": "along a"}}}, "ground_state": {"method": "r²SCAN", "program": "dft", "energy_above_hull_meV_per_atom": 0, "magnetic_order": "none"}, "notes_on_the_results": {"notes": ["The parameters are for atoms at rest. Velocities are for the γ ray of 73 keV. The splitting has the sign of eQVzz, for the ground level's tabulated quadrupole moment Q of +751 mb (Stone, IAEA, INDC(NDS)-0833, 2021).", "By Löwdin's projections in the DFT code, Ir's d orbitals hold 7.82 electrons, and dxy + dx²−y² − (dxz + dyz)/2 − dz² is −0.28, with z along the axis of Vzz. These counts move charge from anions to cations, so they compare only between sites with like neighbours, and to about 0.03 electron. A positive imbalance makes Vzz more positive, but uneven p orbitals, which aren't counted, often outweigh it.", "The isomer shift is against Ir metal, from the density at the nucleus by a straight line that is fitted to the measured shifts of 7 sites. So few sites make the known error itself unsure, and five of them are complex ions, which we calculated in salts of our own choice."]}, "run_times": {"this_property": ["r²SCAN single point with electric field gradients (11 atoms, 1,372 k-points): 53 s on 4 vCPUs (Intel Xeon).", "r²SCAN single point with electric field gradients on a coarser k-mesh as a check (11 atoms, 9×9×9 k-mesh): 40 s on 4 vCPUs (Intel Xeon).", "r²SCAN single point (11 atoms, 9×9×9 k-mesh): 10 s on 16 vCPUs (AMD EPYC).", "Together these used 8.9 vCPU-minutes."]}}